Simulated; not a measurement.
{"formula": "Ni3CoTe8", "space_group": "C2/m", "property": "relaxed structure and formation energy", "method": {"name": "r²SCAN+rVV10", "program": "dft", "known_error": "On layered crystals in our tests, it missed measured formation enthalpies by 0.08 eV per atom and volumes by 1.9% on average. Its competing phases and elements may have used any of our builds. Put on one zero, their energies agreed within 0.13 meV per atom in nine of ten, but about one magnetic run in fifty ended in another state."}, "notes": ["A learned potential took the relaxation's first steps, and DFT finished it. No distortion of lower symmetry was looked for, except any that an order of spins or orbitals brings, so the crystal may be unstable against one.", "The values with spin–orbit coupling rest on a further run, with no atom moved. All the others leave it out.", "The hull is built from a list of measured and predicted phases of these elements, in the same method. Most of those were relaxed by a learned potential and then loosely by DFT, which in a few left the potential's cell as it was.", "In our tests the cohesive energies of 22 transition metals missed by 0.4 eV per atom on average, and a compound carries its elements' errors in proportion.", "The states at the Fermi level are averaged over about 0.1 eV.", "A label such as Ni1 counts that element's sites, in the structure's order.", "The formation energy is relative to ferromagnetic fcc Ni, ferromagnetic fcc Co (lower in r²SCAN+rVV10 than its usual form) and trigonal Te.", "Our list of phases has no other structure of this formula, so none was compared."], "structure": {"cell": {"a": 10.674, "b": 7.676, "c": 8.502, "beta": 128.54}, "sites": [["Ni", "2a", 0, 0, 0], ["Ni", "4f", 0.25, 0.25, 0.5], ["Co", "2b", 0, 0.5, 0], ["Te", "4i", 0.0476, 0, 0.3341], ["Te", "4i", 0.4539, 0, 0.6692], ["Te", "8j", 0.2031, 0.2533, 0.1622]], "relaxed_in": "r²SCAN+rVV10", "before_relaxation": {"source": "a guess, made by putting other elements into a known structure and scaling its cell", "space_group": "C2/m", "cell": {"a": 10.471, "b": 7.762, "c": 8.522, "beta": 127.89}, "sites": [["Ni", "2a", 0, 0, 0], ["Ni", "4f", 0.25, 0.25, 0.5], ["Co", "2b", 0, 0.5, 0], ["Te", "4i", 0.0458, 0, 0.3325], ["Te", "4i", 0.4524, 0, 0.6607], ["Te", "8j", 0.21, 0.2463, 0.1683]]}}, "values": {"formation_energy_eV_per_atom": -0.235, "energy_above_hull_meV_per_atom": 0, "cohesive_energy_eV_per_atom": 3.55, "band_gap_eV": 0.0, "states_at_fermi_level_per_eV_per_atom": 0.43, "unenhanced_sommerfeld_coefficient_mJ_per_K2_per_mol_of_atoms": 1.02, "density_g_per_cm3": 7.65, "volume_Å3_per_atom": 22.7, "magnetic_order": "none", "formation_energy_with_spin_orbit_eV_per_atom": -0.233, "band_gap_with_spin_orbit_eV": 0.0, "states_at_fermi_level_with_spin_orbit_per_eV_per_atom": 0.43, "dimensions_of_bonding": 2, "is_polar": false, "nearest_neighbours_Å": {"Co–Te": 2.54, "Ni–Te": 2.56}, "neighbours": {"Ni1": "6 Te (2 at 2.56 and 4 at 2.58 Å) [NiTe₆ octahedron, angles 82 to 98°]", "Ni2": "6 Te (2 at 2.56, 2 at 2.57 and 2 at 2.59 Å) [NiTe₆ octahedron, angles 82 to 98°]", "Co": "6 Te at 2.54 Å [CoTe₆ octahedron, angles 84 to 96°]", "Te1": "3 Ni at 2.56 Å", "Te2": "1 Co at 2.54 Å and 2 Ni at 2.57 Å", "Te3": "1 Co at 2.54 Å and 2 Ni at 2.58 and 2.59 Å"}, "shortest_distances_of_other_pairs_Å": {"Ni–Ni": 3.84, "Ni–Co": 3.84}, "lowest_mixture_of_other_formulas": [{"formula": "NiTe2", "space_group": "P-3m1", "share_of_atoms": 0.5, "formation_energy_eV_per_atom": -0.245, "structure_is_from": "the Materials Project"}, {"formula": "NiCoTe4", "space_group": "P2/m", "share_of_atoms": 0.5, "formation_energy_eV_per_atom": -0.223, "structure_is_from": "the Materials Project"}], "energy_above_that_mixture_meV_per_atom": -1}, "notes_on_the_results": {"notes": ["Through its 6 Te, each Ni shares edges with 4 Ni and 2 Co. Through its 6 Te, Co shares edges with 6 Ni.", "The strongest bonds, judged by their lengths, form layers, and the shortest contact between those is Te–Te at 3.47 Å.", "The relaxed crystal is itself among the listed phases, one from Alexandria.", "No lower state came from starting with parallel or opposed spins. The first, coarse run had moments, which died in the relaxation."]}, "run_times": {"relaxation_and_ground_state": ["The learned potential PET-OMat, first guess at the structure, which DFT may not use (12 atoms): 9 s on 4 vCPUs (Intel Xeon).", "r²SCAN+rVV10 single point (12 atoms, 36 k-points, spin-polarised): 17 s on 4 vCPUs (AMD EPYC).", "r²SCAN+rVV10 single point, 21 runs (light settings): from 5 s (12 atoms, 175 k-points) to 2.5 min (24 atoms, 80 k-points, spin-polarised) on 16 vCPUs, summing to 11 min.", "r²SCAN+rVV10 relaxation, 3 runs (12 atoms): from 31 s (336 k-points, 5 steps) to 40 s (150 k-points, spin-polarised, 7 steps) on 16 vCPUs (AMD EPYC), summing to 1.7 min.", "r²SCAN+rVV10 single point with band energies (12 atoms, 175 k-points, bands at 227 k-points): 20 s on 16 vCPUs (AMD EPYC).", "r²SCAN+rVV10 single point with density of states (12 atoms, 72 k-points, 576-point k-mesh for the density of states): 10 s on 16 vCPUs (AMD EPYC).", "r²SCAN+rVV10+SOC single point with density of states (12 atoms, 72 k-points, 576-point k-mesh for the density of states): 58 s on 16 vCPUs (Intel Xeon).", "Together these used 3.7 vCPU-hours."]}}